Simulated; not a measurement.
{"formula": "MnAsSe", "space_group": "Pmn2_1", "property": "magnetocrystalline anisotropy and orbital moments", "method": {"name": "r²SCAN with spin–orbit coupling, in the projected form, by second variation, summed by tetrahedra, without the spins' canting", "program": "dft", "known_error": "On 20 ferromagnetic metals in our tests, given their measured structures and orders, it had the measured easy direction for 16 and the anisotropy constant within a factor of two for 10, but another order can reverse its sign. r²SCAN has no unique form for spins that can tilt. On 60 random magnets with small cells, in the DFT code but with smearing, older PAW data and coarser k-meshes, the spin–orbit part in its multicollinear form, which we trust less, differed from the projected form's by a median of 21%, and had the other sign for 6."}, "notes": ["These values belong to the calculated collinear order, which may well not be the real one, and another order would have others.", "The anisotropy is for 0 K, and includes the dipolar energy. We haven't tested the orbital moments against measurements.", "The remaining notes are on the crystal's structure and ground state.", "r²SCAN can give a metal moments that are too large, or that the real one lacks, and can choose the wrong order.", "r²SCAN's large moments on Mn made several metals' volumes over 5% too large in our tests."], "caution": "The crystal's structure or ground state is in some doubt; see the notes after the results.", "structure": {"cell": {"a": 3.822, "b": 5.132, "c": 6.274}, "sites": [["Mn", "2a", 0, 0.2527, 0], ["As", "2a", 0, 0.4442, 0.3793], ["Se", "2a", 0, 0.0663, 0.614]], "relaxed_in": "r²SCAN", "starting_structure": "a calculated one from the Alexandria database"}, "values": {"anisotropy_constant_MJ_per_m3": 0.051, "anisotropy_energy_meV_per_magnetic_atom": 0.02, "easy_axis": "b", "hard_axis": "a", "direction_is_clear_of_the_k_point_error": false, "orbital_moments_μB": {"spins along b": {"Mn": 0.021, "As": 0.01, "Se": 0.0}, "spins along c": {"Mn": 0.017, "As": 0.006, "Se": 0.003}}}, "ground_state": {"method": "r²SCAN", "program": "dft", "energy_above_hull_meV_per_atom": 168, "magnetic_order": "antiferromagnetic"}, "notes_on_the_results": {"notes": ["In the calculated order, spins are parallel out to 4.47 Å, and opposed in all of the Mn–Mn pairs at 4.50 Å and in all at 5.13 Å. The real crystal's pattern can be another.", "Spin–orbit coupling is added to the collinear state by second variation. In r²SCAN the spin moments within atomic spheres are Mn ±3.86, As ±0.19 μB.", "The easiest direction comes out as b. Spins along c cost 0.0197 meV per magnetic atom more, and along a, the hardest, 0.2369. The barrier between the first two is K = 0.051 MJ/m³, to within about 0.036 from the k-points and how they are summed. K is too near its error, so which direction is easier isn't settled.", "In meV per magnetic atom, the energy along c less that along b is made of +0.055 from spin–orbit coupling in second variation with smearing, −0.006 from removing the smearing and −0.030 from the dipolar fields between the atoms (without a sample's shape). Half the change in each element's spin–orbit energy is Mn −0.045, As +0.088, Se +0.010. That splits what two elements cause together equally between them, and would add up to the first part if second order were exact.", "Orbital moments are means over a site's atoms, projected on orthogonalised (Löwdin) atomic orbitals, in second variation, and positive where parallel to the atom's spin.", "The dipolar part is summed over the spin density of the run without spin–orbit coupling. It leaves out each atom's field on itself, taking an atom to be all the points that lie nearest to it. With touching spheres as the atoms, it would be −0.028 meV per magnetic atom, in place of −0.030.", "In its projected form, r²SCAN sees the spin density only along the direction that is being tested, so a tilt of the spins away from that direction has no exchange field. Symmetry lets the spins cant when they lie along some of these directions. The projected form leaves out the energy of that canting, which can exceed the whole anisotropy, and reverse its sign.", "The finest k-mesh has 1,296 points. The directions' energies are summed on it by tetrahedra, which have no smearing but converge more slowly with the k-mesh. The density, the spin and orbital moments and the elements' shares have a Gaussian smearing of 0.1 eV. The PAW data and the cutoff, of 528 eV, are the defaults of the DFT code.", "The remaining notes are on the crystal's structure and ground state.", "The crystal's relaxation moved far from the starting structure."]}, "run_times": {"this_property": ["r²SCAN single point (12 atoms, 162 k-points, spin-polarised): 29 s on 8 vCPUs (Intel Xeon).", "NumPy and SciPy, dipolar sum over the spin density: 6 s on 8 vCPUs (Intel Xeon).", "r²SCAN single point with force-theorem magnetic anisotropy, continued from the converged state (12 atoms, 162 k-points, 1,296-point k-mesh for the non-self-consistent bands, spin-polarised): 5.7 min on 8 vCPUs (Intel Xeon).", "Together these used 50 vCPU-minutes."]}}